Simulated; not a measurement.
{"formula": "Sr2LaSbO6", "space_group": "R-3", "property": "large polarons", "method": {"name": "r²SCAN, by Fröhlich's model and Feynman's solution of it, from the band masses, the Born charges and the vibrations at Γ", "program": "dft", "known_error": "In our tests on six simple semiconductors and halides, the electrons' coupling lay within 20% of the value that follows from measurements in five (listed by Devreese, arXiv:cond-mat/0004497) and was half of it in CuCl (whose measured phonon we took from memory), and holes, edges of d or f bands and compounds of Pb, Bi or Po weren't tested."}, "notes": ["Spin–orbit coupling is left out. Where an edge is made of the levels of Sb, other than s levels, it can change that carrier's mass severalfold, and the other values change with the mass.", "Masses are in electron masses, at the polar phonons' energy from each band edge, and α is the Fröhlich coupling. The model leaves out short-range forces, which can trap a carrier whatever its α.", "Here k is in the reciprocal vectors of the cell that is given.", "The remaining notes are on the crystal's structure and ground state.", "The gap in r²SCAN is typically 20 to 30% too narrow, by our tests."], "caution": "The crystal's structure or ground state is in some doubt; see the notes after the results.", "values": {"electron_frohlich_coupling": 2.33, "electron_polaron_binding_meV": 134, "electron_polaron_mass_m_e": 0.74, "hole_frohlich_coupling": 5.9, "hole_polaron_binding_meV": null, "hole_polaron_mass_m_e": null, "mean_longitudinal_polar_phonon_meV": 56}, "structure": {"cell": {"a": 6.062, "c": 14.357}, "sites": [["Sr", "6c", 0, 0, 0.2623], ["La", "3a", 0, 0, 0], ["Sb", "3b", 0, 0, 0.5], ["O", "18f", 0.0404, 0.433, 0.2475]], "relaxed_in": "r²SCAN", "starting_structure": "a calculated one from the Open Quantum Materials Database"}, "ground_state": {"method": "r²SCAN", "program": "dft", "energy_above_hull_meV_per_atom": 12, "magnetic_order": "none"}, "notes_on_the_results": {"notes": ["ε∞ is 3.76 and ε₀ is 19.6, and 1/ε∞ − 1/ε₀, as a mean over directions, is 0.214. The longitudinal polar modes that screen most lie between 27 and 85 meV. One mean stands for them only roughly.", "Electrons, at Γ: the conductivity mass is 0.47, and α uses ⟨√m⟩² = 0.46. Summed over the polar modes, α is 2.33, and with a mean phonon of 56 meV the length √(ħ/2mω) is 12.2 Å. The polaron is bound by 134 meV, and its mass is 0.74.", "Holes, at the zone-boundary point k = (0.5, 0, 0.5): the conductivity mass is 3.0, and α uses ⟨√m⟩² = 2.9. Summed over the polar modes, α is 5.90, and with a mean phonon of 56 meV the length √(ħ/2mω) is 4.8 Å. The polaron is bound by 367 meV, and its mass is 30. With the band's anisotropy, the coupling adds to the polaron's mass, to first order, as α = 7.61 would in a round band. By direction and band, the masses run from about 1.0 to 8.6 or more, so one mass stands for them only roughly. The polaron's binding and mass count as no value, since so strongly coupled a carrier may well trap itself and hop, which a large polaron's model doesn't describe.", "Each band within 0.12 eV of an edge is calculated out to 0.4 Å⁻¹ from it, and interpolated smoothly between the calculated directions. The conductivity mass is from the carriers' mean squared speed in those bands, by Boltzmann's weights. Their kT is set to two fifths of the phonons' energy, so that a parabolic band's current would be carried at that energy.", "For the coupling and the range of masses, a band is taken as a parabola in each direction, which understates α and the polaron's mass where it flattens further out. Where it doesn't reach the phonons' energy, the parabola is fitted where it comes nearest to that, and is rough. In the coupling, a split-off band counts by its Boltzmann factor at 300 K, or is left out if it's over 0.04 eV away and flat in some direction. A polaron's mass is the conductivity mass times the factor that Feynman's whole solution gives for the ellipsoid that best fits its band.", "The remaining notes are on the crystal's structure and ground state.", "The crystal lies 12 meV per atom above another structure of this formula, one from the Materials Project in space group P2_1/c."]}, "run_times": {"this_property": ["r²SCAN DFPT Γ-point phonons, permittivity and Born charges with their ground state (10 atoms, 4×4×4 k-mesh, further k-points of its own for the field's response): 11 s on 16 vCPUs (AMD EPYC).", "r²SCAN single point with band energies, 3 runs (10 atoms, 4×4×4 k-mesh): from 9 s (bands at 1 k-point) to 20 s (bands at 77 k-points) on 4 vCPUs (Intel Xeon), summing to 39 s.", "r²SCAN single point with band energies (10 atoms, 4×4×4 k-mesh, bands at 189 k-points): 6 s on 16 vCPUs (AMD EPYC).", "Together these used 7.1 vCPU-minutes."]}}